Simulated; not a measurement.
{"formula": "Ba2CaCrO6", "space_group": "Fm-3m", "property": "elastic stiffness", "method": {"name": "r²SCAN, from the stresses under strains of about 1% with the atoms relaxed, at 0 K", "program": "dft", "known_error": "In our tests of r²SCAN on semiconductors and insulators without moments, the bulk modulus was typically 6% from the measured one (167 crystals), and the shear modulus 4%, mostly too high (57)."}, "notes": ["The constants are the independent ones, in Voigt's notation.", "The first three moduli are a polycrystal's, as Hill's means of Reuss's and Voigt's bounds, and they give the sound speeds and the Debye temperature. The hydrostatic bulk modulus is a single crystal's, in the limit of zero pressure. The minimum conductivity is Cahill's estimate of what vibrations alone would carry in the same solid fully disordered, at high temperature, and isn't the crystal's.", "An elastically stable crystal can still have unstable vibrations."], "values": {"bulk_modulus_GPa": 125, "shear_modulus_GPa": 64.5, "young_modulus_GPa": 165, "poisson_ratio": 0.28, "elastically_stable": true, "elastic_constants_GPa": {"C11": 226, "C12": 75.1, "C44": 58.0}, "density_g_per_cm3": 5.56, "hydrostatic_bulk_modulus_GPa": 125, "bulk_modulus_bounds_GPa": [125, 125], "shear_modulus_bounds_GPa": [64.0, 65.0], "universal_anisotropy_index": 0.08, "bulk_over_shear_modulus": 1.95, "young_moduli_along_x_y_z_GPa": [189, 189, 189], "linear_compressibilities_along_x_y_z_per_TPa": [2.66, 2.66, 2.66], "longitudinal_sound_speed_km_per_s": 6.17, "transverse_sound_speed_km_per_s": 3.41, "mean_sound_speed_km_per_s": 3.8, "debye_temperature_K": 471, "minimum_lattice_thermal_conductivity_W_per_m_K": 1.3}, "structure": {"cell": {"a": 8.208}, "sites": [["Ba", "8c", 0.25, 0.25, 0.25], ["Ca", "4a", 0, 0, 0], ["Cr", "4b", 0.5, 0.5, 0.5], ["O", "24e", 0.2768, 0, 0]], "relaxed_in": "r²SCAN", "starting_structure": "a calculated one from the Open Quantum Materials Database"}, "ground_state": {"method": "r²SCAN", "program": "dft", "energy_above_hull_meV_per_atom": 98, "magnetic_order": "none"}, "notes_on_the_results": {"notes": ["The remaining notes are on the crystal's structure and ground state.", "At its size, the gap in r²SCAN is typically 20 to 40% too narrow, by our tests, and can be under half the real one."]}, "run_times": {"this_property": ["r²SCAN relaxation in a fixed cell for the elastic constants, 2 runs (10 atoms, 7×7×7 k-mesh, 4 steps): 7 to 14 s each on 16 vCPUs."]}}